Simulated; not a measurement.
{"formula": "Ba4N2BrCl", "space_group": "R-3m", "property": "spin–orbit splittings at the band edges", "method": {"name": "r²SCAN with spin–orbit coupling", "program": "dft", "known_error": "In our tests on 11 semiconductors with no atom heavier than tellurium, r²SCAN's split-off energies were typically 5% under the measured ones (in Carrier and Wei, arXiv:cond-mat/0403409), while its gaps are usually too narrow, and its spin splittings have had only one test against measurement (Sakano et al., arXiv:1205.3005)."}, "notes": ["The bands, and so the gap, were made self-consistent with spin–orbit coupling, with no atom moved.", "The crystal has an inversion, which with time reversal keeps every level twofold, so no band's spins are split.", "Coordinates of k are in the reciprocal axes of the conventional cell.", "The remaining notes are on the crystal's structure and ground state.", "The gap in r²SCAN+rVV10 is typically 20 to 30% too narrow, by our tests."], "values": {"r²SCAN_gap_without_the_coupling_eV": 1.24, "r²SCAN_gap_with_the_coupling_eV": 1.23, "valence_top_at": "zone-boundary point k = (0, 0.5, 1)", "conduction_bottom_at": "zone-boundary point k = (0, 0.5, 1)", "valence_spin_splitting_meV": 0, "valence_spin_splitting_coefficient_α_eV_Å": 0, "conduction_spin_splitting_meV": 0, "conduction_spin_splitting_coefficient_α_eV_Å": 0}, "structure": {"cell": {"a": 4.092, "c": 46.367}, "sites": [["Ba", "6c", 0, 0, 0.1168], ["Ba", "6c", 0, 0, 0.3869], ["N", "6c", 0, 0, 0.2482], ["Br", "3a", 0, 0, 0], ["Cl", "3b", 0, 0, 0.5]], "relaxed_in": "r²SCAN+rVV10", "starting_structure": "a guess, made by putting other elements into another crystal's structure, and relaxing or resizing it with learned potentials"}, "ground_state": {"method": "r²SCAN+rVV10", "program": "dft", "energy_above_hull_meV_per_atom": 4, "magnetic_order": "none"}, "notes_on_the_results": {"notes": ["Without the coupling, neither edge is a threefold level that lies clear of the other bands, so no split-off energy is given."]}, "run_times": {"this_property": ["r²SCAN single point, 2 runs (8 atoms): 5 s (49 k-points) and 8 s (196 k-points) on 4 vCPUs (Intel Xeon).", "r²SCAN single point with band energies, 2 runs (8 atoms, 49 k-points): 7 s (bands at 6 k-points) and 13 s (bands at 41 k-points) on 4 vCPUs (Intel Xeon).", "r²SCAN+SOC single point with band energies (8 atoms, 49 k-points, with a search for the band edges over many further k-points): 8 s on 16 vCPUs (Intel Xeon).", "Together these used 4.3 vCPU-minutes."]}}